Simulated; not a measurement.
{"formula": "MgTe", "space_group": "P6_3mc", "property": "the gap in a hybrid made for molecules, with unscreened exchange at long range", "method": {"name": "a long-range corrected hybrid, starting from the crystal as relaxed in r²SCAN+rVV10", "program": "dft", "settings": {"hybrid": "LC-wPBE"}, "run_in": "LC-ωPBE", "as_run": ["The DFT code calculated the crystal as relaxed in r²SCAN+rVV10, with no atom moved, in LC-ωPBE, which has no exact exchange at short range and 100% at long range, on PBE."], "in_general": "CAM-B3LYP (Yanai et al., 2004) and LC-ωPBE (Vydrov and Scuseria, 2006) lack a crystal's screening. Spin–orbit coupling and zero-point motion are left out. Allowing for those, in our tests CAM-B3LYP's gaps were 1 to 3 eV too wide in semiconductors and main-group oxides, and LC-ωPBE's 4 to 5, reaching 5 and 7 with partly filled d shells. CAM-B3LYP was within about 1 eV in alkali halides and alkaline-earth fluorides. The DFT code gives the levels and the moments. Our own scripts find the band edges, taking levels between the k-mesh's points from a like hybrid of shorter range.", "caveats": ["Spin–orbit coupling, which is left out, may narrow this gap. In our tests on 257 tellurides, pooled over methods from PBE and r²SCAN to hybrids and G₀W₀, it took 0.2 eV off the gap in the median, and up to 0.6."]}, "notes": ["The DFT code calculated the crystal as relaxed in r²SCAN+rVV10, with no atom moved, in LC-ωPBE, which has no exact exchange at short range and 100% at long range, on PBE."], "structure": {"cell": {"a": 4.559, "c": 7.426}, "sites": [["Mg", "2b", "1/3", "2/3", 0], ["Te", "2b", "1/3", "2/3", 0.3762]], "relaxed_in": "r²SCAN+rVV10", "starting_structure": "a measured one from the Crystallography Open Database"}, "values": {"band_gap_by_LC-ωPBE_in_eV": 7.91}, "notes_on_the_results": {"notes": ["Band gap (LC-ωPBE): 7.91 eV, direct, at Γ. Spin–orbit coupling, which is left out, may narrow this gap. In our tests on 257 tellurides, pooled over methods from PBE and r²SCAN to hybrids and G₀W₀, it took 0.2 eV off the gap in the median, and up to 0.6. r²SCAN+rVV10's own gap is 3.16 eV, and direct."]}, "run_times": {"this_calculation": ["LC-ωPBE single point (4 atoms, 48 k-points): 6 s on 16 vCPUs (AMD EPYC).", "The DFT code, double-range-separated hybrid single point with band energies (4 atoms, 48 k-points, bands at 4 k-points): 10 s on 16 vCPUs (AMD EPYC).", "Together these used 4.3 vCPU-minutes."]}}